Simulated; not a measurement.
{"formula": "Li4ZrF8", "space_group": "Pnma", "property": "elastic stiffness", "method": {"name": "r²SCAN, from the stresses under strains of about 1% with the atoms relaxed, at 0 K", "program": "dft", "known_error": "In our tests of r²SCAN on semiconductors and insulators without moments, the bulk modulus was typically 6% from the measured one (167 crystals), and the shear modulus 4%, mostly too high (57)."}, "notes": ["The constants are the independent ones, in Voigt's notation, with x along a and y in the plane of a and b.", "The first three moduli are a polycrystal's, as Hill's means of Reuss's and Voigt's bounds, and they give the sound speeds and the Debye temperature. The hydrostatic bulk modulus is a single crystal's, in the limit of zero pressure. The minimum conductivity is Cahill's estimate of what vibrations alone would carry in the same solid fully disordered, at high temperature, and isn't the crystal's.", "An elastically stable crystal can still have unstable vibrations.", "The remaining notes are on the crystal's structure and ground state.", "The gap of a halide in r²SCAN is typically 25 to 35% too narrow, by our tests."], "structure": {"cell": {"a": 9.507, "b": 9.574, "c": 5.63}, "sites": [["Li", "8d", 0.1031, 0.0805, 0.1293], ["Li", "8d", 0.13, 0.058, 0.619], ["Zr", "4c", 0.3647, 0.25, 0.8712], ["F", "4c", 0.2101, 0.25, 0.1224], ["F", "4c", 0.2106, 0.25, 0.6209], ["F", "8d", 0.0203, 0.616, 0.1451], ["F", "8d", 0.0224, 0.6204, 0.6041], ["F", "8d", 0.2361, 0.5359, 0.3738]], "relaxed_in": "r²SCAN", "starting_structure": "a measured one from the Crystallography Open Database"}, "values": {"bulk_modulus_GPa": 68.7, "shear_modulus_GPa": 40.3, "young_modulus_GPa": 101, "poisson_ratio": 0.25, "elastically_stable": true, "elastic_constants_GPa": {"C11": 126, "C12": 50.8, "C13": 34.1, "C22": 146, "C23": 39.7, "C33": 107, "C44": 39.2, "C55": 34.3, "C66": 45.1}, "density_g_per_cm3": 3.51, "hydrostatic_bulk_modulus_GPa": 67.7, "bulk_modulus_bounds_GPa": [67.7, 69.7], "shear_modulus_bounds_GPa": [40.1, 40.6], "universal_anisotropy_index": 0.1, "bulk_over_shear_modulus": 1.7, "young_moduli_along_x_y_z_GPa": [104, 118, 92.1], "linear_compressibilities_along_x_y_z_per_TPa": [4.8, 3.39, 6.58], "longitudinal_sound_speed_km_per_s": 5.91, "transverse_sound_speed_km_per_s": 3.39, "mean_sound_speed_km_per_s": 3.76, "debye_temperature_K": 523, "minimum_lattice_thermal_conductivity_W_per_m_K": 1.5}, "ground_state": {"method": "r²SCAN", "program": "dft", "energy_above_hull_meV_per_atom": 0, "magnetic_order": "none"}, "run_times": {"this_property": ["r²SCAN relaxation in a fixed cell for the elastic constants, 7 runs (52 atoms, 45 k-points): from 21 s (2 steps) to 63 s (5 steps) on 16 vCPUs (Intel Xeon), summing to 5.1 min."]}}